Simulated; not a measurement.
{"material": "amorphous SiO₂/largely crystalline HfO₂ with an oxide layer of 50% Sn and 50% W, at 10.9×10¹⁴ cations/cm²", "family": "thinner and thicker dipole layers between amorphous silica and largely crystalline hafnia", "design": {"dopant": "W", "codopant": "Sn", "share": 50, "cations": 12}, "added_cations_1e14_per_cm2": {"Sn": 5.44, "W": 5.44}, "method": "Learned potentials made this structure. NEP89 quenched the two films, and PET-MAD relaxed them, and then, with every mass set to 25 u, melted the middle of the stack at 5000 K, held it at 3200 K for 4.5 ps, cooled it to 1400 K in 9 ps and then to 100 K, and relaxed it. r²SCAN at 500 eV (PAW, Γ point, dipole correction) then relaxed it for up to 12 steps, towards 0.12 eV/Å. Atoms tagged 0 stayed where the potentials put them, and those tagged 2 moved as one body. The undoped stacks' and crystalline oxides' values were calculated beforehand in the DFT code, with the same PAW files. A threshold shift is the vacuum step of a blank, which is the same stack with a layer of HfO₂, less this stack's. The blank's layer has as many cations as this one. What HSE06 adds to the blank is taken from a blank with eight. No cell was tested for whether bonds still join the silica to the hafnia.", "check_against_measurements": "At this dose the method failed its check. With La, Al and Y, mean shifts from the blank were 0.37 V off, where predicting no shift gives 0.29, though the three came out in the measured order. From the stack with no layer, which wasn't the check's zero, they were 0.20 V off. The measured values were interpolated or scaled from other doses, and the other elements and quantities are unchecked at this one. No measured shift was compared for Sn. No measured shift was compared for W.", "limits": "There is no silicon channel, gate metal or fixed charge, and the layer was put at the interface by hand. The potentials have no explicit long-range electrostatics. PET-MAD's energies favour large dipoles more than r²SCAN's do, so it probably exaggerates differences between layers. The slab's free faces can set its gap. The melt's height is fixed by an assumed volume for each oxide, which the added thickness mostly repeats.", "note": "This is one small glass. Its step scatters from glass to glass by 0.6 to 1.2 V, depending on the layer, so only the mean of many is a prediction. A state's shares are as the DFT code divides it among the atoms, and another division would give other shares.", "zero_of_the_shifts": "The blank only adds HfO₂ to HfO₂, which should shift nothing, yet its vacuum step lies 0.41 ± 0.05 V from that of the stack with no layer, for an unknown cause. So the zero of these shifts is unsure by about that much, and those from the blank were mostly more negative than the measured ones.", "threshold_shift_of_all_cells_V": {"mean": -0.424, "standard_error": 0.084, "cells": 115, "mean_from_the_stack_with_no_layer": -0.031}, "r2SCAN": {"vacuum_step_hafnia_less_silica_eV": -1.063, "slab_gap_eV": 2.471, "highest_filled_state_shares": {"Si": 0.0, "O": 0.95, "Hf": 0.05, "W": 0.0, "Sn": 0.0}, "lowest_empty_state_shares": {"Si": 0.01, "O": 0.38, "Hf": 0.02, "W": 0.56, "Sn": 0.03}, "threshold_shift_V": -0.44, "largest_force_left_eV_per_angstrom": 0.086, "dopants": {"Sn": {"effective_coordination_number": 4.71, "oxygen_bond_angstrom": 2.054, "share_of_its_oxygens_on_Si": 0.21, "share_of_its_oxygens_on_Hf": 0.42}, "W": {"effective_coordination_number": 4.4, "oxygen_bond_angstrom": 1.835, "share_of_its_oxygens_on_Si": 0.04, "share_of_its_oxygens_on_Hf": 0.38}}, "Si_O_Si_bridges": 45, "oxygens_on_one_Si": 6, "O_O_bonds": 1}, "structure_from_the_learned_potentials": {"cell_angstrom": [10.5, 10.5, 32.0], "elements": "Si O O Si O O Si O O O O O O O O O O O Si Si O Si O O O O Si Si O O Si O O Si Si O Si O Si Si O O O O Si Si O O O O O O O Si Si O O O Si Si Si O O Si O O O Si O O O Si O O O O Hf O O O O Hf O O O O Hf O O O O O O Hf O Hf O O Hf O O O O Hf Hf Hf Hf Hf O Hf Hf Hf Hf O Hf Hf Hf O Hf O O O O Hf O Hf O O O O O O O O O O Hf O O Hf O Hf O O O O O O O O W O O O Sn O O Sn W O O O O O Sn O O Sn O O O O W O Sn W O W O O O O O Sn W O", "tags": "001001101000110110010000100110111011001001111000011011011100100101110101111211211112112222121222212212221121211121221122111221112212122211222112111111111111111111111111111111111111111111", "positions_angstrom": [[9.808, 4.388, 6.204], [6.827, 3.411, 7.998], [5.749, 5.58, 12.38], [0.954, 9.727, 6.652], [6.502, 7.398, 5.656], [4.713, 6.891, 10.268], [2.997, 4.505, 9.407], [2.878, 5.903, 8.56], [8.622, 7.951, 9.921], [0.759, 0.532, 5.666], [5.803, 4.938, 6.208], [9.678, 7.114, 7.66], [9.503, 7.606, 16.693], [4.966, 0.466, 11.634], [9.866, 4.404, 7.819], [2.928, 8.346, 9.169], [10.131, 2.262, 12.578], [4.779, 7.23, 7.493], [6.358, 0.833, 6.64], [9.454, 9.277, 10.457], [8.28, 4.0, 5.81], [10.03, 7.358, 6.096], [0.396, 3.266, 5.712], [7.738, 0.859, 7.538], [6.397, 4.451, 10.249], [0.888, 8.255, 5.97], [6.811, 3.658, 6.402], [9.684, 8.357, 13.294], [2.756, 9.592, 11.403], [4.859, 0.7, 7.356], [10.373, 4.157, 9.338], [3.514, 6.615, 12.845], [5.7, 2.939, 12.278], [3.263, 0.778, 7.79], [5.817, 3.367, 9.212], [3.459, 4.768, 10.969], [3.914, 7.117, 8.836], [10.159, 9.804, 7.674], [6.104, 1.605, 11.427], [6.037, 6.415, 6.851], [4.265, 3.652, 8.817], [1.581, 7.132, 11.099], [5.955, 1.898, 9.841], [1.506, 3.808, 9.423], [4.359, 6.012, 11.612], [0.844, 1.93, 6.516], [7.196, 6.24, 8.01], [6.655, 10.052, 5.659], [10.175, 5.834, 5.53], [2.594, 1.724, 11.659], [10.18, 5.518, 10.223], [2.39, 1.992, 7.08], [0.525, 9.192, 10.076], [3.43, 0.518, 11.015], [7.415, 8.677, 6.053], [9.311, 9.379, 12.071], [9.504, 3.024, 10.151], [3.305, 0.784, 9.409], [9.21, 0.554, 8.185], [8.287, 7.394, 8.428], [8.872, 2.667, 11.641], [6.299, 2.237, 5.795], [8.869, 8.301, 5.408], [1.953, 8.566, 10.443], [10.222, 1.77, 7.716], [8.105, 4.024, 12.192], [7.723, 1.485, 11.696], [6.534, 4.281, 11.862], [7.6, 8.695, 7.695], [8.957, 0.151, 9.736], [2.43, 9.941, 7.32], [0.376, 6.145, 11.553], [6.461, 0.377, 22.894], [4.716, 9.18, 21.622], [7.372, 2.421, 18.798], [6.305, 8.977, 26.58], [6.409, 6.274, 19.855], [4.828, 2.426, 17.655], [2.807, 8.98, 26.582], [8.544, 2.439, 22.093], [1.239, 7.02, 17.899], [9.927, 6.762, 18.942], [1.16, 0.284, 20.849], [4.551, 6.574, 24.578], [7.047, 6.471, 15.965], [3.504, 5.468, 18.006], [4.55, 2.577, 26.154], [9.803, 6.538, 26.539], [1.053, 9.299, 24.769], [2.803, 3.725, 26.592], [0.556, 3.41, 21.003], [6.301, 1.284, 26.525], [2.523, 3.484, 14.055], [2.804, 10.414, 25.048], [1.046, 1.329, 24.569], [6.305, 10.415, 25.052], [4.549, 1.324, 24.568], [5.738, 5.214, 22.928], [9.805, 10.418, 25.055], [9.805, 8.982, 26.587], [9.79, 5.282, 22.857], [4.554, 9.297, 24.763], [8.054, 1.328, 24.573], [4.555, 7.831, 26.158], [2.034, 2.225, 20.51], [4.495, 0.79, 22.352], [1.051, 2.576, 26.159], [9.168, 4.144, 21.192], [6.298, 3.725, 26.582], [1.146, 6.231, 22.36], [8.42, 7.323, 22.465], [2.809, 6.794, 19.243], [8.056, 7.831, 26.159], [10.406, 7.891, 22.528], [6.302, 5.165, 25.058], [2.802, 5.166, 25.064], [4.56, 7.189, 22.454], [3.14, 2.428, 22.301], [1.054, 7.833, 26.164], [9.801, 1.286, 26.529], [4.256, 5.967, 20.835], [2.794, 10.39, 23.022], [4.252, 5.34, 15.476], [9.803, 5.168, 25.065], [8.057, 6.577, 24.577], [1.144, 9.513, 22.38], [8.102, 9.165, 22.092], [8.886, 6.389, 20.767], [8.054, 4.051, 24.772], [8.057, 9.3, 24.766], [2.856, 5.236, 22.922], [2.804, 6.538, 26.535], [7.908, 6.274, 18.433], [2.799, 1.283, 26.52], [1.053, 4.052, 24.777], [6.307, 6.535, 26.529], [0.895, 9.972, 18.922], [9.907, 0.122, 22.927], [4.549, 4.048, 24.767], [8.052, 2.579, 26.159], [9.801, 3.728, 26.591], [4.361, 4.077, 21.953], [9.475, 4.42, 19.075], [1.049, 6.579, 24.581], [6.138, 0.254, 19.209], [8.365, 8.287, 14.301], [1.068, 4.946, 12.414], [9.622, 0.533, 18.14], [3.897, 0.826, 20.299], [4.958, 7.608, 19.046], [7.788, 4.202, 18.216], [2.579, 8.823, 19.453], [7.413, 0.963, 16.604], [8.314, 0.511, 20.418], [1.039, 7.959, 16.004], [1.587, 1.476, 18.603], [3.144, 8.074, 15.712], [5.372, 2.19, 19.553], [4.334, 9.423, 15.919], [6.08, 8.937, 15.613], [2.534, 3.377, 16.73], [5.622, 2.434, 21.537], [1.132, 6.165, 15.163], [2.49, 7.807, 22.321], [1.009, 1.609, 16.601], [0.4, 8.78, 14.24], [10.08, 8.609, 19.505], [1.454, 2.964, 12.543], [9.858, 6.921, 12.529], [6.478, 7.234, 21.626], [5.943, 4.73, 18.196], [7.178, 4.486, 20.422], [8.228, 0.595, 22.157], [1.213, 9.772, 16.922], [2.582, 5.458, 14.144], [4.115, 4.021, 17.082], [7.619, 9.067, 17.704], [7.78, 7.982, 16.026], [4.977, 4.053, 15.39], [8.267, 3.932, 16.606], [1.166, 6.207, 20.333], [3.872, 0.215, 14.899], [3.69, 3.454, 19.988], [4.536, 9.494, 19.587], [7.817, 0.364, 18.14], [4.191, 10.03, 17.584]]}, "structure_after_r2SCAN": {"cell_angstrom": [10.5, 10.5, 32.0], "elements": "Si O O Si O O Si O O O O O O O O O O O Si Si O Si O O O O Si Si O O Si O O Si Si O Si O Si Si O O O O Si Si O O O O O O O Si Si O O O Si Si Si O O Si O O O Si O O O Si O O O O Hf O O O O Hf O O O O Hf O O O O O O Hf O Hf O O Hf O O O O Hf Hf Hf Hf Hf O Hf Hf Hf Hf O Hf Hf Hf O Hf O O O O Hf O Hf O O O O O O O O O O Hf O O Hf O Hf O O O O O O O O W O O O Sn O O Sn W O O O O O Sn O O Sn O O O O W O Sn W O W O O O O O Sn W O", "tags": "001001101000110110010000100110111011001001111000011011011100100101110101111211211112112222121222212212221121211121221122111221112212122211222112111111111111111111111111111111111111111111", "positions_angstrom": [[9.808, 4.388, 6.204], [6.827, 3.411, 7.998], [5.748, 5.594, 12.376], [0.954, 9.727, 6.652], [6.502, 7.398, 5.656], [4.721, 6.891, 10.257], [2.997, 4.505, 9.408], [2.878, 5.903, 8.56], [8.619, 7.958, 9.914], [0.759, 0.532, 5.666], [5.803, 4.938, 6.208], [9.678, 7.114, 7.66], [9.392, 7.647, 16.598], [4.949, 0.483, 11.637], [9.866, 4.404, 7.819], [2.925, 8.343, 9.176], [10.124, 2.263, 12.578], [4.779, 7.23, 7.493], [6.358, 0.833, 6.64], [9.449, 9.288, 10.438], [8.28, 4.0, 5.81], [10.03, 7.358, 6.096], [0.396, 3.266, 5.712], [7.738, 0.859, 7.538], [6.398, 4.453, 10.25], [0.888, 8.255, 5.97], [6.811, 3.658, 6.402], [9.612, 8.361, 13.242], [2.745, 9.602, 11.406], [4.859, 0.7, 7.356], [10.372, 4.164, 9.337], [3.504, 6.644, 12.817], [5.694, 2.955, 12.273], [3.263, 0.778, 7.79], [5.817, 3.369, 9.215], [3.461, 4.776, 10.965], [3.914, 7.117, 8.836], [10.159, 9.804, 7.674], [6.094, 1.615, 11.434], [6.037, 6.415, 6.851], [4.265, 3.652, 8.817], [1.556, 7.149, 11.104], [5.949, 1.903, 9.845], [1.504, 3.816, 9.418], [4.36, 6.02, 11.604], [0.844, 1.93, 6.516], [7.196, 6.24, 8.01], [6.655, 10.052, 5.659], [10.175, 5.834, 5.53], [2.57, 1.751, 11.624], [10.166, 5.542, 10.184], [2.39, 1.992, 7.08], [0.521, 9.211, 10.067], [3.414, 0.53, 11.017], [7.415, 8.677, 6.053], [9.278, 9.405, 12.039], [9.507, 3.037, 10.16], [3.303, 0.78, 9.406], [9.21, 0.554, 8.185], [8.287, 7.394, 8.428], [8.864, 2.677, 11.648], [6.299, 2.237, 5.795], [8.869, 8.301, 5.408], [1.944, 8.575, 10.445], [10.222, 1.77, 7.716], [8.104, 4.037, 12.195], [7.714, 1.498, 11.694], [6.534, 4.294, 11.865], [7.6, 8.695, 7.695], [8.95, 0.164, 9.73], [2.43, 9.941, 7.32], [0.342, 6.159, 11.525], [6.367, 0.38, 22.757], [4.611, 9.194, 21.487], [7.286, 2.437, 18.638], [6.221, 8.98, 26.443], [6.315, 6.289, 19.745], [4.777, 2.438, 17.54], [2.722, 8.983, 26.445], [8.452, 2.439, 21.952], [1.138, 7.031, 17.79], [9.832, 6.78, 18.839], [1.083, 0.305, 20.704], [4.467, 6.577, 24.44], [6.92, 6.532, 15.877], [3.423, 5.528, 17.885], [4.465, 2.58, 26.017], [9.719, 6.541, 26.402], [0.969, 9.302, 24.631], [2.719, 3.728, 26.454], [0.461, 3.414, 20.851], [6.216, 1.287, 26.387], [2.529, 3.529, 14.007], [2.719, 10.417, 24.911], [0.961, 1.332, 24.432], [6.221, 10.418, 24.914], [4.465, 1.327, 24.431], [5.657, 5.219, 22.788], [9.72, 10.422, 24.917], [9.721, 8.985, 26.449], [9.704, 5.276, 22.724], [4.47, 9.3, 24.626], [7.969, 1.331, 24.435], [4.471, 7.834, 26.021], [1.946, 2.231, 20.364], [4.398, 0.782, 22.222], [0.966, 2.58, 26.022], [9.08, 4.131, 21.076], [6.214, 3.728, 26.444], [1.053, 6.239, 22.24], [8.328, 7.325, 22.344], [2.713, 6.819, 19.137], [7.972, 7.834, 26.022], [10.312, 7.895, 22.412], [6.217, 5.168, 24.92], [2.718, 5.169, 24.927], [4.461, 7.193, 22.336], [3.048, 2.44, 22.143], [0.97, 7.836, 26.026], [9.717, 1.289, 26.392], [4.177, 5.971, 20.705], [2.695, 10.394, 22.884], [4.238, 5.378, 15.403], [9.719, 5.171, 24.928], [7.972, 6.58, 24.439], [1.052, 9.521, 22.235], [8.028, 9.174, 21.972], [8.79, 6.395, 20.654], [7.97, 4.054, 24.634], [7.973, 9.302, 24.629], [2.778, 5.254, 22.781], [2.719, 6.541, 26.398], [7.81, 6.291, 18.322], [2.715, 1.286, 26.382], [0.968, 4.055, 24.639], [6.222, 6.538, 26.392], [0.783, 9.998, 18.786], [9.83, 0.147, 22.776], [4.464, 4.051, 24.629], [7.967, 2.582, 26.021], [9.716, 3.731, 26.454], [4.285, 4.088, 21.812], [9.378, 4.428, 18.946], [0.965, 6.582, 24.444], [6.035, 0.275, 19.068], [8.283, 8.307, 14.218], [1.034, 4.95, 12.369], [9.518, 0.497, 18.001], [3.806, 0.837, 20.161], [4.878, 7.632, 18.926], [7.71, 4.229, 18.08], [2.485, 8.848, 19.322], [7.358, 0.979, 16.44], [8.214, 0.524, 20.278], [0.947, 7.956, 15.924], [1.514, 1.489, 18.441], [3.066, 8.038, 15.591], [5.296, 2.195, 19.438], [4.213, 9.429, 15.77], [5.965, 8.996, 15.433], [2.515, 3.404, 16.658], [5.538, 2.435, 21.418], [1.045, 6.156, 15.083], [2.398, 7.807, 22.157], [1.164, 1.613, 16.399], [0.34, 8.776, 14.17], [10.0, 8.618, 19.411], [1.432, 2.98, 12.538], [9.797, 6.927, 12.476], [6.381, 7.255, 21.512], [5.851, 4.753, 18.068], [7.076, 4.487, 20.286], [8.135, 0.583, 22.019], [1.179, 9.768, 16.81], [2.552, 5.507, 14.114], [4.099, 4.069, 17.011], [7.464, 9.093, 17.593], [7.665, 8.037, 15.938], [4.944, 4.084, 15.306], [8.192, 3.99, 16.47], [1.063, 6.21, 20.212], [3.662, 0.229, 14.794], [3.62, 3.468, 19.826], [4.445, 9.508, 19.456], [7.721, 0.41, 17.998], [4.101, 10.01, 17.441]]}, "run_times": ["melt and quench of 2 cells with the learned potential PET-MAD, 64 runs (186 atoms): 2,515 to 9,291 s each on 4 vCPUs (AMD EPYC, Intel Xeon).", "r²SCAN relaxation, 127 runs (186 atoms): 167 to 864 s each on 16 vCPUs (AMD EPYC, Intel Xeon).", "HSE06 single point, 4 runs (186 atoms): 613 to 890 s each on 16 vCPUs (AMD EPYC)."]}